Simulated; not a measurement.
{"fragment": "CHCHO", "formula": "C2H2O", "face": "Mo(321)", "about": "Part of a network of reactions for the thermal atomic layer deposition of Mo on itself. The slab was cut from the crystal at rev-vdW-DF2's lattice (a = 3.149 Å), and is 8.2 Å thick, with its lowest 45% of atoms held. It has narrow (110) terraces, between close-packed steps. In rev-vdW-DF2's tests of this slab with Cl, CO and an adatom, a finer k-mesh than the energies' moved an energy of adsorption by up to 0.02 eV (0.9%), a wider cell (where the site was the same) by 0.010 eV (0.5%), and more held layers by 0.007 eV (0.4%), where the percentages are of those energies' mean size.", "method": "Plane-wave PAW DFT. rev-vdW-DF2 made the structures and vibrations, from starts that learned potentials proposed, and r²SCAN+rVV10, optB88-vdW and RPBE are single points on those structures. optB88-vdW is close kin to rev-vdW-DF2, so their agreement shows little, and RPBE has no dispersion, so it binds large fragments too weakly. A star marks what is adsorbed. Each fragment is alone in its cell on a clean face, where a film that grows is crowded and rough. Energies are electronic, with no zero-point energy unless they say so. The slab is Mo66, with its lowest 30 atoms held, in a cell of 1.11 nm² by 25 Å, with a dipole correction. Its k-mesh is 2×2 shifted for structures and 3×3 for energies, which are extrapolated from a Gaussian smearing of 0.2 eV. Each energy had a search for lower electronic states. rev-vdW-DF2's also tested for a magnet, and the other methods have spin only where it found one. Free molecules and solids were relaxed in rev-vdW-DF2 too, in cells and meshes of their own, and each method has one cutoff for them and the slab. Atoms count as bonded within 1.22 times the sum of their covalent radii plus 0.1 Å, and hollows of different stacking aren't told apart. Wavenumbers are with the slab held still, so by the reduced mass the stretch of a bond to one of its atoms is too low, by up to about half where that atom is much the lighter.", "search": "The learned potential PET-MAD relaxed 112 starts, which were made by docking it at random sites. It then tried 64 changes to the lowest. Another learned potential relaxed 144 more starts. DFT relaxed 5 of the proposed structures.", "known_errors": ["Against 9 binding energies of H, O and small molecules on Ru, Rh and Ir, derived from measurements, the mean absolute error was 0.33 eV (29% of the mean size) in rev-vdW-DF2, 0.49 (43%) in r²SCAN+rVV10, 0.33 (29%) in optB88-vdW and 0.29 (25%) in RPBE. In rev-vdW-DF2, all of them were too strong. RPBE's error is mostly that of NH₃ and two alkanes, which it binds too weakly or not at all. In rev-vdW-DF2, 7 differences between them of over 0.2 eV (0.61 on average) were 25% off, and 100% had the right sign. So rev-vdW-DF2 missed our pass mark (0.2 eV and 25%, with differences under 50% off and 85% right in sign). Trends between faces are barely tested. No measured case had a halogen, a precursor or a large ligand, or was on Mo or a compound.", "A random 75 early fragments were searched again, about three times as hard and from another seed. In rev-vdW-DF2 that found a state over 0.1 eV lower (3% of a mean formation energy) in 6 of them, by at most 0.8 eV. The larger ones among them had had about 50 to 65 starts on PET-MAD, where later ones have 112."], "first_starts_that_became_something_else_on_PET-MAD": {"CHCO* + H*": 4, "C2H2* + O*": 2, "CCHO* + H*": 2}, "formation_energy_eV": {"reaction": "2 CH4(g) + H2O(g) → CHCHO* + 4 H2(g)", "rev-vdW-DF2": 0.68, "r²SCAN+rVV10": 0.8, "optB88-vdW": 0.65, "RPBE": 1.73, "range": "1.08 eV, 112% of their mean size (0.15 eV without RPBE)", "signs": "agree"}, "in_rev-vdW-DF2": {"bonded": "C to 2 Mo (×2); O to 2 Mo", "bonds_to_the_slab_Å": {"C1–Mo(s)": [2.17, 2.27], "C3–Mo(s)": [2.52, 2.65], "O5–Mo(s)": [2.09, 2.16]}, "own_bonds_Å": {"C1–H2": 1.1, "C1–C3": 1.41, "C3–H4": 1.1, "C3–O5": 1.4}, "bader_charge_e": -1.24, "bader_charges_e": {"C1": -0.54, "H2": 0.04, "C3": 0.31, "H4": 0.06, "O5": -1.1}, "work_function_eV": {"clean": 4.45, "with_it": 4.41}, "d_band_centre_of_the_bonded_atoms_when_clean_eV": -0.18, "largest_move_of_a_slab_atom_Å": 0.13, "wavenumbers_cm-1": "123 183 268 285 431 480 589 659 817 901 1108 1227 1329 2946 3026", "poses_and_their_eV_above_it_on_the_structures_mesh": [["C to 3 Mo; H to 1 Mo; C to 2 Mo; O to 2 Mo", -0.02], ["C to 2 Mo (×2); O to 2 Mo", 0.0], ["C to 4 Mo; H to 1 Mo; C to 3 Mo; O to 2 Mo", 0.03], ["C to 3 Mo; C to 1 Mo; O to 2 Mo", 0.09]], "structure_Å": "C1 0.00 0.00 1.07; H2 -0.63 -0.77 1.55; C3 -0.15 1.27 1.66; H4 -0.87 1.48 2.45; O5 0.88 2.22 1.61; Mo(s) -0.97 1.02 -0.71; Mo(s) 1.07 -0.85 -0.62; Mo(s) 0.05 3.40 0.09; Mo(s) 2.14 1.46 0.03"}, "run_times": ["a search for a fragment's poses with the learned potential PET-MAD (71 atoms): 291 s on 16 vCPUs (AMD EPYC).", "relaxations with a learned potential, and not DFT (71 atoms): 16 s on one shared H100.", "rev-vdW-DF2 relaxation of a slab, 6 runs (66 to 71 atoms): 29 to 163 s each on 16 vCPUs (AMD EPYC, Intel Xeon).", "rev-vdW-DF2 single point on a slab, with a search for lower electronic states, 4 runs (66 to 71 atoms): 16 to 668 s each on 16 vCPUs (AMD EPYC, Intel Xeon).", "r²SCAN+rVV10 single point on a slab, with a search for lower electronic states, 2 runs (66 to 71 atoms): 117 to 789 s each on 16 vCPUs (AMD EPYC, Intel Xeon).", "optB88-vdW single point on a slab, with a search for lower electronic states, 2 runs (66 to 71 atoms): 36 to 88 s each on 16 vCPUs (AMD EPYC).", "RPBE single point on a slab, with a search for lower electronic states, 2 runs (66 to 71 atoms): 34 to 47 s each on 16 vCPUs (AMD EPYC).", "rev-vdW-DF2 force constants of an adsorbate by finite differences in the DFT code (71 atoms): 812 s on 16 vCPUs (Intel Xeon)."]}